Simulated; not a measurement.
{"property": "adsorption energy beyond DFT", "adsorbate": "EtSH", "adsorbate_name": "ethanethiol", "adsorbate_formula": "C2H6S", "surface": "TiN(111), with a full layer of NH in the places of the next N", "series": ["Adsorption of H2S and the thiols, RSH, on TiN(111), with a full layer of NH in the places of the next N, changing the group R", "Adsorption of ethyl compounds, EtX, on TiN(111), with a full layer of NH in the places of the next N, changing the head group X", "Adsorption of EtSH on NHx-ended nitrides, changing the nitride", "Adsorption of EtSH on TiN(111), changing how the surface is ended"], "definition": "The energy of the slab with one adsorbate, less those of the relaxed clean slab and the free adsorbate, so that a negative one means binding. It has no zero-point, thermal or spin–orbit term.", "slab": "The slab was cut from the bulk crystal, with 7 atomic layers, of which 4 are Ti. The lowest 3 are held at the bulk's places. A held layer of O covers its back. Its cell has 48 Ti, 48 N, 12 H and 12 O, and one adsorbate on one side, which is 1.08 per nm².", "structures": "A value beyond DFT is from single points on r²SCAN+rVV10's lattice and structures, and not at its own minimum. The structure with the adsorbate is the lowest found in which it stays whole, from poses that learned potentials proposed. No atom of it is within bonding distance of the surface, and it has no ordinary hydrogen bond.", "methods": {"RPA": "Exact exchange and the RPA's correlation on PBEsol's orbitals, with PAW, cutoffs of 570 eV for the orbitals and 200 eV for the response, and the DFT code's own corrections for that cutoff and for the mesh. It takes the whole slab, without spin, in a cell 26 Å high, with a shifted 2×2 mesh, and the free adsorbate in a box. The slab has Fermi–Dirac smearing of 0.1 eV.", "the functionals": "Plane-wave PAW DFT, with a dipole correction and Gaussian smearing of 0.2 eV, extrapolated to none. r²SCAN+rVV10 relaxed the slabs at a cutoff of 570 eV with a shifted 2×2 mesh, and their energies are single points with a shifted 3×3 mesh. rev-vdW-DF2 and vdW-DF2 each relaxed the lowest structure and its references again, with no search of its own (so a looser form may be lower in it) and with the slab scaled to its own lattice, at 510 eV (570 for vdW-DF2). The free adsorbate is in a box, at Γ with 0.01 eV of smearing, relaxed from a conformer that the learned potential OrbMol chose. The DFT code's cutoffs are the middle of a smooth edge, and its single points have its search for lower electronic states. The slab's runs have no spin."}, "known_errors": {"beyond DFT": "This sort of face and adsorbate is unchecked against measurements. In tests of convergence alone, a finer mesh or a higher response cutoff moved the RPA by 0.01 eV (1%) on average.", "the functionals": "This sort of face wasn't checked against measurements. On others r²SCAN+rVV10 mostly bound small adsorbates too strongly, with mean errors of 23% for atoms, radicals and CO on bare metals, 31% for other molecules there and 41% on bare conducting compounds. Against the RPA on its own structures, on Cu, Ru, Mo and TiN, r²SCAN+rVV10 bound molecules more strongly by 0.42 eV on average (44%, in 38 cases), and atoms and radicals by 0.45 eV (12%, in 17). rev-vdW-DF2 did so by 21% and 13%. In 70 random cases, two searches that were at least as thorough as this one differed by over 0.05 eV in five (by up to 1.2 eV, or about 50%), and in a sixth only one of them found a minimum with the molecule whole. So a lower structure is missed in a few per cent or more. In 25 cases, 1.3 to 2 times the area moved the energy by 0.02 eV on average (1%), and 0.19 at most. On ten metallic faces two more held layers moved CO's and O's energies by 0.06 eV on average (2%), and by 0.13 at most."}, "notes": ["The full, ordered layer is an idealised ending."], "adsorption_energy_eV": {"RPA": -0.32, "r²SCAN+rVV10": -0.43, "rev-vdW-DF2": -0.37, "vdW-DF2": -0.36}, "agreement": "All the methods agree on the sign.", "structure": {"about": "In Å, from the slab's nearest atom, with z along the outward normal.", "cell_ang": [[10.347, 0.0, 0.0], [-5.174, 8.961, 0.0], [0.0, 0.0, 31.0]], "adsorbate": ["C 1.84 -0.71 2.33", "C 1.13 -2.05 2.37", "S -0.69 -1.93 2.27", "H 2.92 -0.85 2.44", "H 1.66 -0.20 1.38", "H 1.50 -0.07 3.14", "H 1.47 -2.71 1.56", "H 1.32 -2.57 3.31", "H -0.75 -1.58 0.97"], "nearest_atoms_of_the_slab": ["H 0.00 0.00 0.00", "H -0.06 -3.27 -0.01", "H -2.68 -1.68 0.00", "H 2.68 -1.65 0.00", "H 2.63 1.38 0.00", "N 0.02 -0.15 -1.00", "N 0.02 -3.15 -1.01", "N -2.57 -1.65 -1.01", "H 2.61 -4.67 0.01", "N 2.61 -1.65 -1.01", "N 2.61 1.34 -1.01", "H 5.19 -0.16 0.01", "N 2.61 -4.64 -1.01", "Ti 0.88 -1.65 -2.05", "Ti -1.71 -0.16 -2.07", "Ti -1.71 -3.13 -2.08", "H -2.58 1.33 0.01", "H -2.56 -4.62 0.01", "H 0.03 2.83 0.01", "Ti 0.89 1.35 -2.09"]}, "run_times": ["the RPA on PBEsol's orbitals, in the DFT code, 2 runs (120 to 129 atoms): 187 to 188 s each on one H200.", "the RPA on PBEsol's orbitals, for the free adsorbate, in the DFT code (9 atoms): 20 s on one H200."]}